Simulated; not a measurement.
{"formula": "ScCuSi2", "space_group": "Cmcm", "property": "plasma frequency and Fermi velocity", "method": {"name": "r²SCAN", "program": "The DFT code and BoltzTraP2 26.3.1", "known_error": "In our tests on 28 metals, its plasma frequencies missed the measured ones by 13% in the median and were mostly too high, most of all in the magnets Fe and FeSn, at 1.7 and 2.6 times the measured."}, "notes": ["BoltzTraP2 interpolated the bands from 2035 irreducible k-points. The sums over the Fermi surface are at 300 K, without spin–orbit coupling. The plasma frequency is Drude's, unscreened. All electrons are taken to have one mean free path λ, which isn't calculated. Correlations that make electrons heavier are left out."], "values": {"plasma_frequency_eV": 3.47, "rms_fermi_velocity_1e5_m_per_s": 5.68, "resistivity_times_mean_free_path_1e-16_ohm_m2": 24.5, "lowest_plasma_frequency_eV": 3.15, "highest_plasma_frequency_eV": 3.7, "resistivity_times_mean_free_path_along_best_axis_1e-16_ohm_m2": 22.8, "resistivity_times_mean_free_path_along_worst_axis_1e-16_ohm_m2": 28.5}, "structure": {"cell": {"a": 3.77, "b": 16.708, "c": 3.906}, "sites": [["Sc", "4c", 0, 0.0989, 0.25], ["Cu", "4c", 0, 0.7484, 0.25], ["Si", "4c", 0, 0.3296, 0.25], ["Si", "4c", 0, 0.465, 0.25]], "relaxed_in": "r²SCAN", "starting_structure": "a calculated one from the Alexandria database"}, "ground_state": {"method": "r²SCAN", "program": "dft", "energy_above_hull_meV_per_atom": 74, "magnetic_order": "none"}, "notes_on_the_results": {"notes": ["The plasma frequency is 3.70 eV along c, 3.55 along a and 3.15 along b, with a root mean square of 3.47. On their own k-mesh, these sums have 0.22 states per eV and atom at the Fermi level.", "The resistivity times λ is 22.8 × 10⁻¹⁶ Ω m² along a, 22.9 along c and 28.5 along b, with a harmonic mean of 24.5."]}, "run_times": {"this_property": ["r²SCAN single point with band energies (8 atoms, 384 k-points, bands at 116 k-points): 13 s on 4 vCPUs (AMD EPYC).", "r²SCAN single point with band energies, 7 runs (8 atoms, 384 k-points): from 5 s (bands at 318 k-points) to 15 s (bands at 1,018 k-points) on 16 vCPUs (AMD EPYC), summing to 70 s.", "BoltzTraP2, band interpolation and Boltzmann transport, 4 runs (8 atoms, 4 bands): from 6 s (116 irreducible k-points) to 23 s (2,035 irreducible k-points) on 4 vCPUs (Intel Xeon), summing to 42 s.", "Together these used 22 vCPU-minutes."]}}